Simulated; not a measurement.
{"property": "formation energy and charge levels of a defect in a 2D semiconductor or insulator", "host": "monolayer ZrNCl (β)", "formula": "ZrNCl", "defect": "a vacancy on a site of Zr", "symbol": "v_Zr", "series": ["Atoms on a site of Zr, in monolayer ZrNCl, with what is put in changing", "Monolayers with a vacancy on the site of a cation, with the host changing"], "method": "Plane-wave PAW DFT in our DFT code, on a free-standing monolayer that repeats only in its plane, with no symmetry and no vibrations. r²SCAN+rVV10 made 82 rough relaxations in a cell of 72 sites at one k-point, from different sites, remade bonds, random moves and net spins, and from the lowest neutral shapes among 120 relaxations in the learned potential PET-MAD and in another. r²SCAN+rVV10 relaxed the lowest few at each charge in the main cell of 162 sites at Γ, and HSE06, which has no dispersion here, relaxed the lowest few of those, and each charge's shape at the next. r²SCAN+rVV10 also tried HSE06's lowest. rev-vdW-DF2 relaxed only r²SCAN+rVV10's lowest, or failing that HSE06's. Each of these three functionals has its own lattice, which is held. Forces were brought under 0.025 eV/Å. The charges from −2 to +2 were tried. The screened hybrid is a single point on HSE06's structure. It is r²SCAN with a share of exact exchange that follows the sheet's calculated screening, from 16% at short range to 100% at long range. Spin–orbit coupling is only in the values that name it, which are single points with any moment along the normal. Each listed charge's lowest state in the main cell was tested by our DFT code's search for lower electronic states. A charged cell is corrected to a lone defect by our own form of the dielectric-slab correction (after Komsa and others, Phys. Rev. X 4, 031044), with r²SCAN+rVV10's static polarisabilities and the far atoms' potentials.", "lab_check_and_known_error": "This kind missed its lab check for levels, sites and ionisation energies, and passed it for the type of doping. The levels were measured by tunnelling in Mo and W dichalcogenides on substrates, while these sheets are free, and are themselves uncertain by 0.1 to 0.35 eV. With spin–orbit shifts added, HSE06's one-electron levels missed 21 measured depths by 0.30 eV on average (14% of the gap, against a mark of 10%), mostly by being shallower, and ordered 87% of clearly different pairs rightly. Its charge transition levels missed 12 by 0.29 eV (15%), the screened hybrid's by 0.27 (14%), and both ordered only 55% rightly. HSE06 had the measured type of doping in 24 of 26 cases, and the site, shape or spin in 10 of 14, some of them measured on thicker crystals, and two hosts' ionisation energies missed by 3% on average. Before doubtful measurements were set aside those were 25 of 29, 10 of 15 and, for three hosts, 6%. No formation energy was checked against a measurement. In r²SCAN+rVV10, and mostly in Mo and W dichalcogenides, a cell about twice as large moved formation energies and levels by 0.02 eV on average (under 1% of the mean energy or gap), though a shallow carrier's can move by 0.2. In that functional VASP repeated 49 formation energies to 0.02 eV on average (0.7% of their mean size), and 99 levels to under 0.01 eV (0.3% of the gap). In 59 cases from across this kind, a search with three times the starts found an HSE06 state that was over 0.1 eV lower (4% of a typical gap) at 10 of 195 charges, by up to 0.85 eV, though at none in a Mo or W dichalcogenide.", "definitions": "A defect counts as named while its guests stay near their sites and no other atom leaves its own by most of a bond. Other defects of the same atoms, such as swaps, weren't searched in full. Charge transition levels are thermodynamic, between the lowest shapes and spins found at each charge, and include the weakly screened energy of charging a sheet in vacuum. Of the band gaps, only the screened hybrid's and G₀W₀'s have that energy too, so a level just beyond another method's edge (a negative depth) can be inside a free sheet's gap. The screened hybrid's depths can be a few tenths of an eV too large, as its gap is mostly wider than G₀W₀'s and lacks spin–orbit coupling. A substrate or a dielectric would narrow the gap, and make donors and acceptors shallower. A carrier spreads over the cell if its mean weight on the outer half of the atoms is over 60% of that on all. A charge that is only such a carrier isn't counted, and a method that doesn't hold a charge has no value for its levels. A defect that is positive at mid-gap acts as a donor, and one that is negative as an acceptor, while a neutral one may still be a deep trap. There two charges are given where a level lies within 0.1 eV, and a neutral defect's spread carrier counts as given up. The screening length is 2π times the in-plane polarisability. One-electron levels are Kohn–Sham eigenvalues above that method's valence band, aligned by the far atoms with no charge correction. They're among the ten bands on either side of the last filled one, less those that spread over the cell. Without spin or spin–orbit coupling each holds two electrons. HSE06's solid reservoirs have r²SCAN+rVV10's cells, which are scaled to its own minimum unless they hold layers, chains or molecules. In a limit that is rich in one of the host's elements, the monolayer sets the other's, and no further compound is considered. A method in which the monolayer is unstable against its elements has no such limits. Heights count from the bent sheet, and nearest atoms are in Å from the defect's middle, with z along the normal. Moments are Hirshfeld's. A small v is a vacancy.", "notes": [], "host_values": {"lattice_constants_Å": {"HSE06": [3.604], "r²SCAN+rVV10": [3.604], "rev-vdW-DF2": [3.609]}, "bonds_in_HSE06_Å": {"Zr–N": [2.13, 2.15], "Zr–Cl": [2.75]}, "band_gap_eV": {"HSE06": 2.89, "screened hybrid": 3.88, "r²SCAN+rVV10": 2.19, "rev-vdW-DF2": 1.91, "r²SCAN+rVV10 with spin–orbit coupling": 2.19, "G₀W₀ from r²SCAN, on HSE06's structure": 3.54}, "valence_band_from_the_vacuum_eV": {"HSE06": -7.43, "screened hybrid": -7.97, "r²SCAN+rVV10": -6.95, "rev-vdW-DF2": -6.88, "r²SCAN+rVV10 with spin–orbit coupling": -6.95}, "static_screening_length_in_r²SCAN+rVV10_Å": 63.2, "carriers_trapped_by_the_perfect_sheet": {"about": "In the same cells and methods, the sheet with no defect was searched for a pair of holes or of electrons that traps itself, from joined atoms and broken bonds, and in HSE06 for a single carrier, from a few distortions. A positive depth means that they are lower trapped than in the band, and a negative one that the state is metastable. No barrier to trapping was calculated, and none of this was checked against a measurement.", "states": [{"carriers": "two holes", "structure_in_HSE06": "Of the host's atoms, these have drawn together: N–N from 2.69 to 1.55 Å.", "transition": "(+2/0)", "above_the_valence_band_eV": {"HSE06": -0.13, "screened hybrid": 0.3, "r²SCAN+rVV10": -0.67}}]}, "formation_energy_eV_per_formula_unit": {"HSE06": -5.98, "r²SCAN+rVV10": -6.49, "rev-vdW-DF2": -5.94}}, "formation_energy_when_neutral_eV": {"from hcp Zr": {"HSE06": 10.58, "r²SCAN+rVV10": 10.77, "rev-vdW-DF2": 10.0}}, "charge_with_the_Fermi_level_at_mid_gap": {"HSE06": "0", "screened hybrid": "0", "r²SCAN+rVV10": "0", "rev-vdW-DF2": "0"}, "charges_stable_within_the_gap": {"HSE06": [2, 1, 0, -1, -2], "screened hybrid": [2, 1, 0, -1, -2]}, "charge_transition_levels": [{"transition": "(+2/+1)", "from_the_vacuum_eV": {"HSE06": -6.82, "screened hybrid": -7.02, "r²SCAN+rVV10": -6.95, "rev-vdW-DF2": -6.95, "r²SCAN+rVV10 with spin–orbit coupling": -6.94}, "above_the_valence_band_eV": {"HSE06": 0.6, "screened hybrid": 0.95, "r²SCAN+rVV10": 0.0, "rev-vdW-DF2": -0.07, "r²SCAN+rVV10 with spin–orbit coupling": 0.0}, "below_the_conduction_band_eV": {"HSE06": 2.29, "screened hybrid": 2.93, "r²SCAN+rVV10": 2.19, "rev-vdW-DF2": 1.98, "r²SCAN+rVV10 with spin–orbit coupling": 2.19}}, {"transition": "(+1/0)", "from_the_vacuum_eV": {"HSE06": -6.41, "screened hybrid": -6.45, "r²SCAN+rVV10": -6.45, "rev-vdW-DF2": -6.59, "r²SCAN+rVV10 with spin–orbit coupling": -6.45}, "above_the_valence_band_eV": {"HSE06": 1.02, "screened hybrid": 1.52, "r²SCAN+rVV10": 0.5, "rev-vdW-DF2": 0.29, "r²SCAN+rVV10 with spin–orbit coupling": 0.5}, "below_the_conduction_band_eV": {"HSE06": 1.87, "screened hybrid": 2.36, "r²SCAN+rVV10": 1.69, "rev-vdW-DF2": 1.62, "r²SCAN+rVV10 with spin–orbit coupling": 1.69}}, {"transition": "(0/-1)", "from_the_vacuum_eV": {"HSE06": -5.57, "screened hybrid": -5.69, "r²SCAN+rVV10": -5.64, "rev-vdW-DF2": -5.63, "r²SCAN+rVV10 with spin–orbit coupling": -5.64}, "above_the_valence_band_eV": {"HSE06": 1.86, "screened hybrid": 2.28, "r²SCAN+rVV10": 1.31, "rev-vdW-DF2": 1.25, "r²SCAN+rVV10 with spin–orbit coupling": 1.31}, "below_the_conduction_band_eV": {"HSE06": 1.03, "screened hybrid": 1.61, "r²SCAN+rVV10": 0.88, "rev-vdW-DF2": 0.66, "r²SCAN+rVV10 with spin–orbit coupling": 0.89}}, {"transition": "(-1/-2)", "from_the_vacuum_eV": {"HSE06": -4.93, "screened hybrid": -4.96, "r²SCAN+rVV10": -4.97, "rev-vdW-DF2": -5.1, "r²SCAN+rVV10 with spin–orbit coupling": -4.97}, "above_the_valence_band_eV": {"HSE06": 2.5, "screened hybrid": 3.01, "r²SCAN+rVV10": 1.98, "rev-vdW-DF2": 1.78, "r²SCAN+rVV10 with spin–orbit coupling": 1.98}, "below_the_conduction_band_eV": {"HSE06": 0.39, "screened hybrid": 0.87, "r²SCAN+rVV10": 0.21, "rev-vdW-DF2": 0.13, "r²SCAN+rVV10 with spin–orbit coupling": 0.21}}], "agreement_of_the_methods": "HSE06, r²SCAN+rVV10 and rev-vdW-DF2 agree on the sign of the formation energy from the elements, and span 0.77 eV, or 7% of the largest. HSE06, screened hybrid, r²SCAN+rVV10 and rev-vdW-DF2 agree on its charge at mid-gap. From the vacuum, the 4 functionals' (+2/+1) levels span 0.20 eV, or 7% of HSE06's gap. From the vacuum, the 4 functionals' (+1/0) levels span 0.18 eV, or 6% of HSE06's gap. From the vacuum, the 4 functionals' (0/-1) levels span 0.12 eV, or 4% of HSE06's gap. From the vacuum, the 4 functionals' (-1/-2) levels span 0.17 eV, or 6% of HSE06's gap.", "states": [{"charge": 2, "method": "HSE06", "net_spin_μB": 0, "structure": "One N lies 0.96 Å inwards and 0.82 Å sideways from a site of N, with 2 N at 1.26 and 1.32 Å and 2 Zr at 2.27 and 2.87 Å. From it, that site's other neighbours are 1 N at 3.05 Å, 1 Zr at 3.37 Å and 1 Cl at 3.47 Å. One N lies 0.50 Å inwards and 1.04 Å sideways from a site of N, with 1 N at 1.26 Å and 2 Zr at 2.21 and 2.43 Å. From it, that site's other neighbours are 2 N at 2.51 and 3.04 Å, 1 Cl at 3.13 Å and 1 Zr at 3.40 Å. A site of Zr is empty, and around it Cl–N is 3.12 (×2), 3.16 and 3.19 Å, against 3.06 Å in the perfect sheet.", "Bader_charges_e": ["N -0.29", "N -0.70"], "one_electron_levels_in_the_gap_eV": {"HSE06": ["2.66: empty, 59% on N, 34% on Zr, 7% on Cl"], "r²SCAN+rVV10 with spin–orbit coupling": ["1.64 (×2): empty"]}, "charge_correction_eV": 3.44, "nearest_atoms": ["N 0.47 0.25 0.05", "N -0.67 0.70 0.31", "N 1.60 0.59 0.67", "Zr -1.84 0.72 -1.58", "Zr -1.56 2.73 1.30", "Zr 2.07 0.68 -1.50", "Zr -3.61 -0.63 1.39", "N 0.11 -2.71 0.65", "Zr 0.12 -2.80 -1.33", "N -3.34 -0.35 -0.71", "N -1.73 2.65 -0.87", "Cl -1.70 -1.41 2.84", "Cl 1.99 -1.56 2.95", "Cl -3.26 1.49 2.94", "Cl -1.54 -1.43 -2.99", "Cl 1.73 -1.44 -3.02", "Cl 0.11 1.89 3.09", "N 1.92 2.68 -0.89", "Cl 0.12 1.55 -3.15", "Zr 1.86 2.74 1.30", "N 0.11 3.78 0.77", "N 3.67 -0.43 -0.90", "Zr 3.64 -0.54 1.25", "Zr -1.66 -3.58 1.26", "Zr 0.12 3.77 -1.35", "Zr 1.89 -3.58 1.25", "N -3.45 3.70 0.88", "N -5.32 0.53 0.90", "N -3.57 -2.58 0.81", "N -1.78 -3.64 -0.92"], "next_states_found": [{"higher_by_eV": {"HSE06": 0.04}, "net_spin_μB": 0, "structure": "A site of Zr is empty, and around it Cl–N is 2.91 (×2), 3.18 (×2) and 3.22 (×2) Å, against 3.06 Å in the perfect sheet and N–N is 1.10 and 2.59 (×2) Å, against 2.69 Å in the perfect sheet. Of the host's atoms, these have drawn together: Cl–Zr from 2.75 to 2.38 Å and N–N from 2.69 to 1.10 Å. Of the host's atoms, these have drawn apart: N–Zr from 2.15 to 2.83 Å, N–Zr from 2.13 to 2.84 Å, N–Zr from 2.13 to 2.86 Å (×2) and N–Zr from 2.13 to 2.87 Å (×2)."}]}, {"charge": 1, "method": "HSE06", "net_spin_μB": 1, "structure": "A site of Zr is empty, and around it Cl–N is 3.08, 3.10, 3.21 (×2) and 3.24 (×2) Å, against 3.06 Å in the perfect sheet and N–N is 1.16 and 2.76 (×2) Å, against 2.69 Å in the perfect sheet. Of the host's atoms, these have drawn together: N–N from 2.69 to 1.16 Å. Of the host's atoms, these have drawn apart: N–Zr from 2.13 to 2.63 Å, N–Zr from 2.13 to 2.67 Å and N–Zr from 2.13 to 3.25 Å.", "largest_moments_μB": ["N 0.35", "N 0.28", "Zr 0.11"], "one_electron_levels_in_the_gap_eV": {"HSE06": ["0.30: up, filled, 73% on N, 16% on Zr, 11% on Cl", "2.33: up, empty, 63% on N, 27% on Zr, 9% on Cl", "2.15: down, empty, 53% on N, 36% on Zr, 11% on Cl", "2.59: down, empty, 62% on N, 29% on Zr, 9% on Cl"], "r²SCAN+rVV10 with spin–orbit coupling": ["0.25: filled", "1.24: empty", "1.32: empty", "1.57: empty"]}, "charge_correction_eV": 0.87, "nearest_atoms": ["N -1.23 0.28 0.32", "N -0.36 0.11 -0.43", "N 1.93 1.13 0.70", "N 0.00 -2.35 0.78", "Cl -0.14 2.02 2.80", "Cl -1.96 -1.08 3.01", "Cl 1.94 -1.12 3.03", "Zr 0.01 -2.29 -1.21", "Zr 1.95 1.13 -1.28", "Zr 3.57 -0.01 1.29", "Zr 1.79 3.09 1.26", "Zr -1.79 -3.14 1.31", "Zr 1.82 -3.12 1.33", "Zr -3.64 -0.14 1.30", "Zr -1.75 3.32 1.34", "Zr -2.06 1.23 -1.75", "N -1.85 2.99 -0.79", "N -3.53 0.11 -0.85", "N 3.65 -2.10 0.80", "N -3.68 -2.08 0.79"], "next_states_found": [{"higher_by_eV": {"HSE06": 0.43}, "net_spin_μB": 1, "structure": "One N lies 1.00 Å inwards and 0.70 Å sideways from a site of N, with 2 N at 1.36 Å and 2 Zr at 2.40 Å. From it, that site's other neighbours are 1 N at 3.02 Å, 1 Zr at 3.35 Å and 1 Cl at 3.55 Å. A site of Zr is empty, and around it Cl–N is 3.09 (×2), 3.18 (×2) and 3.27 (×2) Å, against 3.06 Å in the perfect sheet. Those two sites are 2.15 Å apart, one above the other. Of the host's atoms, these have drawn apart: N–Zr from 2.13 to 2.61 Å and N–Zr from 2.13 to 2.63 Å."}]}, {"charge": 0, "method": "HSE06", "net_spin_μB": 0, "structure": "One N lies 0.61 Å inwards and 0.98 Å sideways from a site of N, with 1 N at 1.22 Å and 2 Zr at 2.19 and 2.42 Å. From it, that site's other neighbours are 2 N at 2.47 and 3.09 Å, 1 Zr at 3.37 Å and 1 Cl at 3.41 Å. A site of Zr is empty, and around it Cl–N is 3.06, 3.22 and 3.25 (×2) Å, against 3.06 Å in the perfect sheet and N–N is 2.78 and 2.88 Å, against 2.69 Å in the perfect sheet. Those two sites are 2.13 Å apart. Of the host's atoms, these have drawn apart: N–Zr from 2.13 to 2.67 Å.", "Bader_charges_e": ["N -0.54"], "one_electron_levels_in_the_gap_eV": {"HSE06": ["0.43: filled, 67% on N, 22% on Zr, 11% on Cl", "2.49: empty, 66% on N, 26% on Zr, 8% on Cl"], "r²SCAN+rVV10 with spin–orbit coupling": ["0.39 (×2): filled", "1.47 (×2): empty"]}, "nearest_atoms": ["N -0.69 0.08 0.22", "N 0.26 -0.08 -0.53", "Zr -2.86 -0.22 1.24", "Zr -1.25 1.11 -1.62", "N 2.59 1.05 0.72", "Zr -1.06 3.24 1.34", "N 0.69 -2.46 0.83", "N -2.88 -0.04 -0.90", "Cl 0.54 1.93 2.81", "N -1.13 2.97 -0.77", "Cl -2.73 1.90 2.93", "Cl 2.64 -1.21 3.06", "Cl -1.29 -1.19 3.05", "Zr 0.68 -2.33 -1.16", "N -2.99 -2.18 0.79", "Zr 2.57 1.03 -1.26", "Zr -1.11 -3.22 1.33", "N -1.20 -3.25 -0.86", "Cl -1.05 -1.13 -3.09", "Zr 4.23 -0.09 1.29", "Zr -2.94 -2.19 -1.34", "N -4.68 0.92 0.84", "Zr 2.47 3.01 1.28", "Zr 2.50 -3.21 1.35", "N -2.90 4.14 0.87", "N 0.67 4.18 0.82", "Cl 0.70 2.01 -3.14", "Zr -4.70 3.02 1.29", "Zr -4.73 0.95 -1.29", "Zr -2.93 4.13 -1.26"], "next_states_found": [{"higher_by_eV": {"HSE06": 0.07}, "net_spin_μB": 2, "structure": "A site of Zr is empty, and around it Cl–N is 3.15 (×2), 3.21 (×2) and 3.23 (×2) Å, against 3.06 Å in the perfect sheet and N–N is 1.25 and 2.83 (×2) Å, against 2.69 Å in the perfect sheet. Of the host's atoms, these have drawn together: N–N from 2.69 to 1.25 Å. Of the host's atoms, these have drawn apart: N–Zr from 2.13 to 2.75 Å and N–Zr from 2.13 to 2.76 Å."}]}, {"charge": -1, "method": "HSE06", "net_spin_μB": 1, "structure": "A site of Zr is empty, and around it Cl–N is 3.10, 3.18, 3.22, 3.24 (×2) and 3.43 Å, against 3.06 Å in the perfect sheet and N–N is 1.32, 2.86 and 2.91 Å, against 2.69 Å in the perfect sheet. Of the host's atoms, these have drawn together: N–N from 2.69 to 1.32 Å. Of the host's atoms, these have drawn apart: N–Zr from 2.13 to 3.02 Å.", "largest_moments_μB": ["N 0.44", "N 0.26"], "one_electron_levels_in_the_gap_eV": {"HSE06": ["0.43: up, filled, 68% on N, 20% on Zr, 11% on Cl", "0.62: up, filled, 77% on N, 15% on Zr, 8% on Cl", "0.65: down, filled, 66% on N, 23% on Zr, 11% on Cl", "2.67: down, empty, 58% on N, 35% on Zr, 8% on Cl"], "r²SCAN+rVV10 with spin–orbit coupling": ["0.40: filled", "0.59 (×2): filled", "1.75: empty"]}, "charge_correction_eV": 0.89, "nearest_atoms": ["N -1.32 0.38 0.30", "N -0.36 0.12 -0.56", "N 1.95 1.16 0.87", "N -0.02 -2.33 0.86", "Cl -0.10 2.16 2.97", "Cl -1.98 -1.14 3.07", "Cl 1.97 -1.15 3.14", "Zr 1.77 1.07 -1.11", "Zr -0.03 -2.14 -1.13", "Zr -3.44 -0.10 1.16", "Zr 3.56 -0.01 1.37", "Zr 1.79 -3.11 1.37", "Zr 1.79 3.11 1.35", "Zr -1.80 -3.13 1.34", "Zr -1.73 3.21 1.27", "Zr -1.90 1.11 -1.64", "N -1.81 3.05 -0.84", "N 3.58 -0.02 -0.82", "N 1.83 -3.13 -0.83", "N 1.75 3.18 -0.84", "N 3.65 -2.11 0.87", "Cl -3.40 1.95 2.91", "N -3.66 -2.08 0.76", "N -3.60 0.01 -0.98", "N -1.87 -3.15 -0.87"]}, {"charge": -2, "method": "HSE06", "net_spin_μB": 0, "structure": "A site of Zr is empty, and around it Cl–N is 3.13 (×2), 3.25 (×2) and 3.34 (×2) Å, against 3.06 Å in the perfect sheet and N–N is 1.50 and 2.93 (×2) Å, against 2.69 Å in the perfect sheet. Of the host's atoms, these have drawn together: N–N from 2.69 to 1.50 Å.", "one_electron_levels_in_the_gap_eV": {"HSE06": ["0.43: filled, 68% on N, 19% on Zr, 13% on Cl", "0.65: filled, 76% on N, 18% on Zr, 6% on Cl"], "r²SCAN+rVV10 with spin–orbit coupling": ["0.07 (×2): filled", "0.40 (×2): filled", "0.64 (×2): filled"]}, "charge_correction_eV": 3.56, "nearest_atoms": ["N -1.41 0.82 0.42", "N -0.39 0.23 -0.52", "N 1.96 1.18 0.93", "N -0.04 -2.29 0.93", "Cl -1.99 -1.12 3.08", "Cl -0.02 2.29 3.08", "Cl 1.98 -1.15 3.19", "Zr -0.08 -2.03 -1.05", "Zr 1.72 1.08 -1.05", "Zr -3.40 -0.05 1.13", "Zr -1.65 2.97 1.13", "Zr 1.77 -3.09 1.41", "Zr 3.56 0.01 1.41", "Zr 1.79 3.13 1.37", "Zr -1.82 -3.12 1.38", "Zr -1.90 1.10 -1.65", "N 1.79 -3.08 -0.78", "N 3.57 -0.01 -0.78", "N -1.87 -3.12 -0.84", "N 1.77 3.18 -0.84", "N 3.65 -2.10 0.91", "N -0.04 4.19 0.77", "N -3.65 -2.06 0.77", "Cl -3.39 1.96 2.90"], "next_states_found": [{"higher_by_eV": {"HSE06": 0.01}, "net_spin_μB": 0, "structure": "A site of Zr is empty, and around it Cl–N is 3.12, 3.23, 3.28, 3.30 and 3.57 (×2) Å, against 3.06 Å in the perfect sheet and N–N is 2.94 and 3.04 (×2) Å, against 2.69 Å in the perfect sheet. Of the host's atoms, these have drawn together: N–N from 2.69 to 1.50 Å."}, {"higher_by_eV": {"HSE06": 0.51}, "net_spin_μB": 2, "structure": "A site of Zr is empty, and around it Cl–N is 3.13 (×2), 3.22 (×2) and 3.24 (×2) Å, against 3.06 Å in the perfect sheet and N–N is 2.83 and 2.86 (×2) Å, against 2.69 Å in the perfect sheet."}]}], "lowest_neutral_shapes_of_the_search": [{"method": "r²SCAN+rVV10, roughly, in the small cell", "above_the_lowest_eV": 0.0, "net_spin_μB": 0, "structure": "One N lies 0.61 Å inwards and 0.97 Å sideways from a site of N, with 1 N at 1.23 Å and 2 Zr at 2.22 and 2.43 Å. From it, that site's other neighbours are 2 N at 2.49 and 3.07 Å, 1 Zr at 3.33 Å and 1 Cl at 3.35 Å. A site of Zr is empty, and around it Cl–N is 3.02, 3.21 (×2) and 3.24 Å, against 3.07 Å in the perfect sheet and N–N is 2.77 Å, against 2.70 Å in the perfect sheet. Those two sites are 2.13 Å apart."}, {"method": "r²SCAN+rVV10, roughly, in the small cell", "above_the_lowest_eV": 0.02, "net_spin_μB": 2, "structure": "A site of Zr is empty, and around it Cl–N is 3.13 (×2), 3.19 (×2) and 3.22 (×2) Å, against 3.07 Å in the perfect sheet and N–N is 1.26 and 2.81 (×2) Å, against 2.70 Å in the perfect sheet. Of the host's atoms, these have drawn together: N–N from 2.70 to 1.26 Å. Of the host's atoms, these have drawn apart: N–Zr from 2.13 to 2.70 Å (×2)."}, {"method": "r²SCAN+rVV10, roughly, in the small cell", "above_the_lowest_eV": 0.55, "net_spin_μB": 0, "structure": "A site of Zr is empty, and around it Cl–N is 3.25 (×2), 3.34 (×2) and 3.59 (×2) Å, against 3.07 Å in the perfect sheet and N–N is 3.00 (×2) and 3.09 Å, against 2.70 Å in the perfect sheet. Of the host's atoms, these have drawn together: N–N from 2.70 to 1.52 Å (×2)."}, {"method": "r²SCAN+rVV10, roughly, in the small cell", "above_the_lowest_eV": 1.04, "net_spin_μB": 0, "structure": "A site of Zr is empty, and around it Cl–N is 3.08, 3.18, 3.25 (×2), 3.47 and 3.63 Å, against 3.07 Å in the perfect sheet and N–N is 2.90, 2.92 and 2.97 Å, against 2.70 Å in the perfect sheet. Of the host's atoms, these have drawn together: N–N from 2.70 to 1.26 Å. Of the host's atoms, these have drawn apart: N–Zr from 2.13 to 2.58 Å and N–Zr from 2.13 to 2.60 Å."}], "run_times": ["r²SCAN+rVV10 single point in our DFT code (72 atoms): 18 s on 4 vCPUs (AMD EPYC).", "r²SCAN+rVV10 rough relaxations of the search, up to eight in turn, in our DFT code, 17 runs (71 atoms): 47 to 1,680 s each on 4 vCPUs (AMD EPYC, Intel Xeon).", "relaxations with a learned potential, and not DFT (71 atoms): 9 s on one shared H100.", "relaxations with the learned potential PET-MAD, and not DFT (71 atoms): 118 s on 16 vCPUs (Intel Xeon).", "r²SCAN+rVV10 single point in our DFT code, 7 runs (161 to 162 atoms): 46 to 186 s each on 16 vCPUs (AMD EPYC, Intel Xeon).", "r²SCAN+rVV10 relaxation in our DFT code, 11 runs (161 atoms): 103 to 313 s each on 16 vCPUs (AMD EPYC, Intel Xeon).", "HSE06 single point in our DFT code (162 atoms): 19 s on one H200.", "HSE06 relaxation in our DFT code, 18 runs (161 atoms): 13 to 44 s each on one H200.", "HSE06 search for a lower electronic state in our DFT code, in which at least one calculation stopped for want of memory (161 atoms): 1,416 s on 16 vCPUs (AMD EPYC).", "HSE06 search for a lower electronic state in our DFT code (161 atoms): 1,717 s on 60 vCPUs (Intel Xeon).", "HSE06 search for a lower electronic state in our DFT code, 3 runs (161 atoms): 856 to 2,703 s each on 32 vCPUs (AMD EPYC, Intel Xeon).", "r²SCAN+rVV10 search for a lower electronic state in our DFT code, 8 runs (161 atoms): 201 to 839 s each on 16 vCPUs (AMD EPYC, Intel Xeon).", "screened hybrid single point in our DFT code (162 atoms): 34 s on one H200.", "screened hybrid single point with a search for a lower electronic state in our DFT code, 3 runs (161 atoms): 2,384 to 5,386 s each on 16 vCPUs (AMD EPYC, AMD EPYC 9755, Intel Xeon).", "rev-vdW-DF2 single point in our DFT code (162 atoms): 36 s on 16 vCPUs (AMD EPYC).", "rev-vdW-DF2 relaxation with a search for a lower electronic state in our DFT code, 5 runs (161 atoms): 105 to 305 s each on 16 vCPUs (AMD EPYC, AMD EPYC 9755).", "r²SCAN+rVV10 spin–orbit single point in our DFT code (162 atoms): 17 s on one H200.", "r²SCAN+rVV10 spin–orbit single point with a search for a lower electronic state in our DFT code, 4 runs (161 atoms): 265 to 579 s each on 32 vCPUs (AMD EPYC, Intel Xeon).", "HSE06 search for a lower electronic state in our DFT code, 4 runs (161 atoms): 38 to 67 s each on one H200.", "screened hybrid single point with a search for a lower electronic state in our DFT code, in which at least one calculation stopped for want of memory, 2 runs (161 atoms): 1,922 to 3,286 s each on 16 vCPUs (AMD EPYC, Intel Xeon).", "screened hybrid single point with a search for a lower electronic state in our DFT code, 2 runs (161 atoms): 2,949 to 3,187 s each on 60 vCPUs (Intel Xeon).", "r²SCAN+rVV10 spin–orbit single point with a search for a lower electronic state in our DFT code (161 atoms): 21 s on one H200."]}